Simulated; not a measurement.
{"step": "CHCCHCHCC* → CCCHCHCC* + H*", "face": "Mo(110)", "about": "Part of a network of reactions for the thermal atomic layer deposition of Mo on itself. The slab was cut from the crystal at rev-vdW-DF2's lattice (a = 3.149 Å), and is 6.7 Å thick, with its lowest 50% of atoms held. In rev-vdW-DF2's tests of this slab with Cl, CO and an adatom, a finer k-mesh than the energies' moved an energy of adsorption by up to 0.03 eV (1.5%), a wider cell (where the site was the same) by 0.02 eV (0.8%), and more held layers by 0.02 eV (0.9%), where the percentages are of those energies' mean size. ", "method": "Plane-wave PAW DFT in our DFT code. rev-vdW-DF2 made the structures and vibrations, from starts that learned potentials proposed, and r²SCAN+rVV10, optB88-vdW and RPBE are single points on those structures. optB88-vdW is close kin to rev-vdW-DF2, so their agreement shows little, and RPBE has no dispersion, so it binds large fragments too weakly. A star marks what is adsorbed. Each fragment is alone in its cell on a clean face, where a film that grows is crowded and rough. Energies are electronic, with no zero-point energy unless they say so. The slab is Mo64, with its lowest 32 atoms held, in a cell of 1.12 nm² by 22.5 Å, with a dipole correction. Its k-mesh is 2×2 shifted for structures and 3×3 for energies, which are extrapolated from a Gaussian smearing of 0.2 eV. Each energy had a search for lower electronic states. rev-vdW-DF2's also tested for a magnet, and the other methods have spin only where it found one. Wavenumbers are with the slab held still, so by the reduced mass the stretch of a bond to one of its atoms is too low, by up to about half where that atom is much the lighter. Reactants and products are each at their lowest found, and apart, from runs that aren't among those timed here. Atoms count as bonded within 1.22 times the sum of their covalent radii plus 0.1 Å, and hollows of different stacking aren't told apart.", "search": "The learned potential PET-MAD began 18 scans and 40 guesses with the bonds half made, and refined the lowest, which it also tried at 24 other places. Another learned potential climbed from 32 copies of the lowest tops. DFT tried 2 of the lowest paths, and a lower one may exist. Moves between sites and conformers are taken to be faster than the step. One calculator jumped between all these structures, which is the likely cause of any warning on its trajectory's energy.", "known_errors": ["Against 15 barriers of small molecules on Ru, Rh, Ir and NiAl, derived from measurements (three are those of functionals that match molecular beams, one of them RPBE), the mean absolute error was 0.41 eV (46% of the mean size) in rev-vdW-DF2, 0.50 (55%) in r²SCAN+rVV10, 0.35 (39%) in optB88-vdW and 0.16 (18%) in RPBE. On average rev-vdW-DF2 put the 7 from the gas 0.56 eV (77%) too low, the 5 splittings on the surface 0.29 eV (31%) too low and the 3 recombinations 0.28 eV (22%) too high. In rev-vdW-DF2, 29 differences between them of over 0.2 eV (0.87 on average) were 58% off, and 86% had the right sign. So rev-vdW-DF2 missed our pass mark (0.2 eV and 25%, with differences under 50% off and 85% right in sign). RPBE met it. Trends between faces are barely tested. No measured case had a halogen, a precursor or a large ligand, or was on Mo or a silicide.", "A random 162 steps were searched again on PET-MAD alone, about three times as hard and from another seed. In rev-vdW-DF2 its top was over 0.1 eV lower (about 14% of a typical barrier) in 24, and that much higher in 11. Only 10 of the lower ones were converged saddles that lead to the products, and those were at most 0.5 eV lower.", "As a test of the program alone, VASP made r²SCAN+rVV10 single points on the same structures for 1099 steps of smaller fragments without spin. Its barriers differed from our DFT code's by a mean 0.004 eV (0.6% of their mean size), and by at most 0.03."], "outcome": "The top is a saddle that was converged on DFT's forces, with a negative curvature along its mode. DFT relaxations from its two sides gave the structures before and after it. Those could stop at 0.05 eV/Å, so either may be a shelf and no true minimum.", "top_above_the_reactants_eV": {"rev-vdW-DF2": 1.12, "r²SCAN+rVV10": 1.11, "optB88-vdW": 1.21, "RPBE": 1.26, "range": "0.15 eV, 13% of their mean size (0.10 eV without RPBE)"}, "reaction_energy_eV": {"rev-vdW-DF2": 0.05, "r²SCAN+rVV10": 0.0, "optB88-vdW": 0.08, "RPBE": 0.09, "range": "0.09 eV, of values near zero (0.08 eV without RPBE)", "signs": "too near zero to tell"}, "rates": {"about": "By transition-state theory, at kT/h over the highest in free energy of the top and the two sides, with no tunnelling, diffusion or count of equivalent paths. Where two fragments meet, a constant is per site, and is to be multiplied by both coverages. The adsorbate's atoms vibrate harmonically on a rigid slab, with imaginary modes and those under 50 cm⁻¹ raised to that, which understates the entropy of what is loosely bound.", "°C": [200, 300, 400], "forward": {"rev-vdW-DF2_zero_point_change_to_the_top_eV": -0.18, "rev-vdW-DF2_prefactor_over_the_top_at_300_°C_per_s": "1.2e+13", "log10_rate_constant_per_s": {"rev-vdW-DF2": [3.0, 4.8, 6.1], "r²SCAN+rVV10": [3.1, 4.9, 6.2], "optB88-vdW": [2.0, 4.0, 5.4], "RPBE": [1.5, 3.6, 5.0], "range": [1.6, 1.3, 1.2], "range_without_RPBE": [1.1, 0.9, 0.8]}}, "backward": {"rev-vdW-DF2_zero_point_change_to_the_top_eV": -0.06, "rev-vdW-DF2_prefactor_over_the_top_at_300_°C_per_s": "1.3e+13", "log10_rate_constant_per_s": {"rev-vdW-DF2": [2.4, 4.4, 5.7], "r²SCAN+rVV10": [2.0, 4.0, 5.4], "optB88-vdW": [1.6, 3.7, 5.2], "RPBE": [1.2, 3.4, 4.9], "range": [1.2, 1.0, 0.8], "range_without_RPBE": [0.8, 0.7, 0.5]}}}, "in_rev-vdW-DF2": {"apart": {"CHCCHCHCC*": "C to 3 Mo (×4)", "CCCHCHCC*": "C to 3 Mo (×4)", "H*": "H to 3 Mo"}, "along_the_path": {"before": {"eV_against_the_top_on_the_structures_mesh": -1.02, "parting_C8–H9_Å": 1.1, "bonded": "C to 3 Mo (×4); C to 1 Mo (×2)"}, "top": {"eV_against_the_top_on_the_structures_mesh": 0.0, "parting_C8–H9_Å": 1.39, "bonded": "C to 3 Mo (×4); C to 1 Mo (×2); H to 3 Mo"}, "after": {"eV_against_the_top_on_the_structures_mesh": -0.9, "parting_C8–H9_Å": 2.75, "bonded": "C to 3 Mo (×4); C to 1 Mo (×2); H to 3 Mo"}}, "at_the_top": {"bonds_to_the_slab_Å": {"C1–Mo(s)": [2.03, 2.19, 2.2], "C2–Mo(s)": [2.22, 2.23, 2.42], "C3–Mo(s)": [2.42], "C5–Mo(s)": [2.5], "C7–Mo(s)": [2.17, 2.33, 2.49], "C8–Mo(s)": [2.1, 2.18, 2.3], "H9–Mo(s)": [2.07, 2.11, 2.16]}, "own_bonds_Å": {"C1–C2": 1.39, "C2–C3": 1.43, "C3–H4": 1.09, "C3–C5": 1.41, "C5–H6": 1.1, "C5–C7": 1.43, "C7–C8": 1.4, "C8–H9": 1.39}, "bader_charge_e": -2.53, "bader_charges_e": {"C1": -0.74, "C2": -0.53, "C3": -0.05, "H4": 0.06, "C5": -0.06, "H6": 0.06, "C7": -0.49, "C8": -0.67, "H9": -0.12}, "work_function_eV": {"clean": 4.84, "with_it": 4.54}, "d_band_centre_of_the_bonded_atoms_when_clean_eV": -0.21, "largest_move_of_a_slab_atom_Å": 0.21, "wavenumbers_cm-1": "760i 180 214 249 288 339 374 378 403 415 440 506 575 688 755 792 863 887 973 1022 1144 1301 1353 1435 1456 3034 3049", "structure_Å": "C1 0.00 0.00 1.38; C2 0.98 -0.95 1.60; C3 1.95 -1.45 2.53; H4 2.46 -0.75 3.20; C5 2.40 -2.78 2.50; H6 3.22 -3.06 3.17; C7 1.87 -3.78 1.63; C8 1.83 -5.17 1.45; H9 2.98 -5.94 1.34; Mo(s) -0.40 -1.69 0.04; Mo(s) -1.31 0.92 0.13; Mo(s) 1.52 0.82 0.05; Mo(s) 2.47 -1.84 0.19; Mo(s) 0.47 -4.23 0.02; Mo(s) 3.43 -4.38 0.01; Mo(s) 1.52 -6.79 0.15; Mo(s) 4.33 -6.95 -0.01"}}, "run_times": ["a search for a fragment's poses with the learned potential PET-MAD (73 atoms): 548 s on 16 vCPUs (Intel Xeon).", "a search for a step's saddles with the learned potential PET-MAD (73 atoms): 454 s on 16 vCPUs (Intel Xeon).", "rev-vdW-DF2 search for a saddle and its ends in our DFT code, with the learned potential PET-MAD choosing the steps (73 atoms): 798 s on 16 vCPUs (Intel Xeon).", "rev-vdW-DF2 relaxation of a slab in our DFT code (64 atoms): 29 s on 16 vCPUs (AMD EPYC).", "rev-vdW-DF2 single point on a slab in our DFT code, with a search for lower electronic states, 3 runs (64 to 73 atoms): 19 to 395 s each on 16 vCPUs (AMD EPYC, Intel Xeon).", "r²SCAN+rVV10 single point on a slab in our DFT code, with a search for lower electronic states, 2 runs (64 to 73 atoms): 123 to 257 s each on 16 vCPUs (AMD EPYC).", "optB88-vdW single point on a slab in our DFT code, with a search for lower electronic states, 2 runs (64 to 73 atoms): 37 to 51 s each on 16 vCPUs (AMD EPYC).", "RPBE single point on a slab in our DFT code, with a search for lower electronic states, 2 runs (64 to 73 atoms): 32 to 77 s each on 16 vCPUs (AMD EPYC, Intel Xeon).", "searches for saddles and their ends with a learned potential, and not DFT (73 atoms): 19 s on one shared H100.", "rev-vdW-DF2 force constants of an adsorbate by finite differences in our DFT code, 2 runs (73 atoms): 473 to 482 s each on 16 vCPUs (AMD EPYC, Intel Xeon)."]}